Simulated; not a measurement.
{"formula": "MgCrPd6", "space_group": "P4/mmm", "property": "surface energy and work function", "of": {"face": "(0 0 1)", "terminations": ["MgPd, with 2 Pd at 1.99 Å beneath it as cut", "2 Pd, with CrPd at 1.93 Å beneath it as cut"]}, "method": {"name": "r²SCAN on a slab", "program": "dft", "known_error": "In our r²SCAN tests on four faces of Fe and Ni, work functions were 0.25 to 1.0 eV too low, and Fe's mean surface energy matched measurement; other magnets' are untested."}, "notes": ["The slab was started in the crystal's magnetic order, and no other was tried at the face.", "The surface stress is rough: in our test on one face of a metal, it went from 0.8 to 1.9 N/m with the mesh and the thickness.", "The moments are sizes, for each element's outermost atoms, however deep those lie. Each is within a sphere whose radius is about 0.4 of its atom's shortest bond, so a change in that bond at the face changes the value by that alone.", "The cut breaks 26.2 Mg–Pd (2.79 Å) and 26.2 Pd–Pd (2.79 Å) bonds per nm², for the two new faces together.", "The slab's two sides differ, so its energy and stress are their means, and any pair of numbers is in the order of the terminations.", "The slab is bare and stoichiometric. A learned potential (PET-OMat) chose its cut and starting positions, from which r²SCAN relaxed it, with its middle held. A reconstruction may have been missed, and no other thickness was tried.", "The remaining notes are on the crystal's structure and ground state.", "r²SCAN can give a metal moments that are too large, or that the real one lacks, and can choose the wrong order."], "structure": {"cell": {"a": 3.907, "c": 7.838}, "sites": [["Mg", "1a", 0, 0, 0], ["Cr", "1b", 0, 0, 0.5], ["Pd", "1c", 0.5, 0.5, 0], ["Pd", "1d", 0.5, 0.5, 0.5], ["Pd", "4i", 0, 0.5, 0.2542]], "relaxed_in": "r²SCAN", "starting_structure": "a calculated one from the Alexandria database", "slab": {"atoms": 32, "thickness_A": 15.7, "surface_cell": {"a": 5.52, "b": 5.52, "gamma": 90.0}}}, "values": {"mean_surface_energy_J_per_m2": 1.57, "work_function_eV": [4.33, 4.88], "mean_tensile_surface_stress_averaged_over_directions_N_per_m": 1.9, "outer_atoms_move_out_from_slab_middle_A": [{"Mg": 0.01, "Pd": -0.04}, {"Pd": -0.06}], "moment_within_spheres_of_topmost_atoms_μB": [{"Cr": 3.36}, {"Cr": 3.25}], "their_moment_within_spheres_in_the_crystal_μB": [{"Cr": 3.36}, {"Cr": 3.36}]}, "ground_state": {"method": "r²SCAN", "program": "dft", "energy_above_hull_meV_per_atom": 0, "magnetic_order": "antiferromagnetic"}, "run_times": {"this_property": ["The learned potential PET-OMat, first guess at the structure, which DFT may not use (16 atoms): 12 s on 4 vCPUs (AMD EPYC).", "The learned potential PET-OMat, screening and relaxations of candidate slabs, 3 runs (at most 96 atoms): from 33 s (1 face) to 2.2 min (12 faces) on 16 vCPUs, summing to 3.4 min.", "r²SCAN relaxation in a fixed cell, 3 runs (spin-polarised, cell with vacuum): from 2.3 min (32 atoms, 49 k-points, 4 steps) to 4.2 min (80 atoms, 14 k-points, 4 steps) on 16 vCPUs (Intel Xeon), summing to 8.9 min.", "r²SCAN single point, 6 runs (spin-polarised): from 48 s (16 atoms, 900 k-points) to 4.3 min (16 atoms, 870 k-points) on 16 vCPUs, summing to 14 min.", "Together these used 6.9 vCPU-hours.", "These runs were for 3 cuts of its faces together."]}}